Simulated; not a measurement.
{"material": "Fm-3m HoAs(100) on I4₁/amd Sn(110)", "family": "joints between two conductors", "design": {"substrate": "Sn", "film": "HoAs", "fit": 1}, "method": "One abrupt interface between two stoichiometric slabs in vacuum, at 0 K, with the film strained to the substrate. Indices are on the axes of each space group's standard setting. Each crystal was relaxed beforehand in r²SCAN+rVV10 in VASP. The learned potential PET-MAD ranked its faces and endings, and with D3 chose the arrangement, and but for magnetic metals and some other magnets set the film's thinning and inner displacements and each slab's far face, which DFT holds as they are. r²SCAN+rVV10 in our DFT code (PAW, 480 eV, dipole correction) relaxed up to 6 Å on each side of the interface, and the same atoms of each slab alone, for up to three pairs of endings. The values are those of the pair with the highest work of separation less the cost of its two cuts, which is the potential's less what the bare slabs gain in DFT.", "check_against_measurements": {"summary": "The works were compared with published values for 30 pairs. The 6 pairs of solid elements, whose values rest on estimated surface energies, were 0.27 J/m² off (root mean square), but the 24 of a metal on a carbide, nitride or boride, mostly measured as liquid drops and then raised by 28% (the median by which the solid metals' calculated surface energies exceed their liquids' measured surface tensions), were 1.3 J/m² too high on average, and their differences hardly beat predicting none (1.15 against 1.26 J/m²). The work functions of 41 faces, nearly all of elements, were 0.31 eV off, and 0.11 eV too low on average. Works between other compounds, and the distance, are unchecked. About a fifth of the library was added after this comparison: most of its magnets, ordered alloys and semimetals, every crystal of over 24 atoms, and those with Pr, Nd or a noble gas.", "properties": {"work of separation": {"bar": "missed, with an error in a change of 1.18 J/m², against a bar of 0.45 and 1.44 for predicting no change", "least_change_taken_as_resolved": "1.45 J/m²"}, "contact potential": {"bar": "missed, with an error in a change of 0.41 eV, against a bar of 0.30 and 0.82 for predicting no change", "least_change_taken_as_resolved": "0.45 eV"}}}, "known_limit": "Where our DFT code holds a lanthanide's 4f shell in the core, it uses pslibrary's PAW files with an added f projector. That projector was set by agreement with VASP, so a repeat in VASP isn't wholly independent.", "warnings": ["The 4f electrons of Ho are held in the core, as for a trivalent atom, by pslibrary's PAW files with an added f projector that was set by agreement with VASP.", "Nothing tests how far the two crystals would react in time, or whether this interface could be grown. Other faces, endings or oxygen contents can give very different values."], "caution": "Some of these results are doubtful; see the notes after them.", "substrate": {"formula": "Sn", "space_group": "I4_1/amd", "lattice_lengths_A": [5.836, 5.836, 3.185], "face": "(110)", "cells_in_the_ending": 1, "outer_planes_before_relaxing": "Sn, Sn at 2.1 Å", "bare_work_function_eV": 4.56}, "film": {"formula": "HoAs", "space_group": "Fm-3m", "lattice_lengths_A": [5.763, 5.763, 5.763], "face": "(100)", "cells_in_the_ending": 1, "outer_planes_before_relaxing": "HoAs, HoAs at 2.9 Å", "on_the_relaxed_bare_face": "each element's outermost atom lies at a depth of 0.0 Å for As and 0.2 Å for Ho", "note": "The lattice lengths are the unstrained crystal's, and the bare levels the strained film's.", "bare_work_function_eV": 4.0}, "fit": "4 cells of HoAs(100) on 5 of Sn(110), with [01-1] along [1-10], in 65.7 Å² and 62 atoms; the film is strained by +1.3% and −2.3% in the plane and +0.4% along its normal", "values": {"work_of_separation_J_per_m2": 0.83, "shortest_distance_across_A": 3.02, "contact_potential_eV": -0.56}, "standard_errors": {}, "definitions": {"work_of_separation_J_per_m2": "The energy to part the interface into two relaxed slabs, with the film still strained.", "shortest_distance_across_A": "The shortest distance between an atom of the substrate and one of the film.", "contact_potential_eV": "The film's work function less the substrate's, on the bare faces that join."}, "search": ["the learned potential PET-MAD, with D3's dispersion, relaxed 32 placings, and has a work of separation of 0.82 J/m² for this one", "Sn ends, before relaxing and in one cell of its face, in Sn, Sn at 2.1 Å", "HoAs ends, before relaxing and in one cell of its face, in HoAs, HoAs at 2.9 Å", "the potential has no spin, and was given Y in place of Ho"], "other_endings": [], "bonding": "shortest distance across 3.02 Å (As–Sn, the film's atom first); contacts within 1.17 times their covalent radii and 0.7 Å of both atoms' shortest: As–Sn 1.5 per nm² at 3.02 Å, Ho–Sn 10.6 per nm² at 3.17–3.74 Å", "structure": {"cell_A": [[0.0, 8.254, 0.0], [-7.963, 4.127, 0.0], [0.0, 0.0, 35.84]], "symbols": "Sn Sn Sn Sn Sn Sn Sn Sn Sn Sn Sn Sn Sn Sn Sn Sn Sn Sn Sn Sn Sn Sn Sn Sn Sn Sn Sn Sn Sn Sn Ho As Ho As Ho As Ho As Ho As Ho As Ho As Ho As Ho As Ho As Ho As Ho As Ho As Ho As Ho As Ho As", "substrate_atoms": 30, "positions_from_the_learned_potential_A": [[-4.77, 8.26, 6.97], [-5.56, 10.32, 8.96], [-6.36, 8.26, 11.09], [-3.62, 2.17, 13.15], [-4.87, 8.47, 15.23], [-5.02, 10.68, 17.12], [-3.18, 4.13, 6.97], [-3.97, 6.2, 8.96], [-4.77, 4.13, 11.09], [-2.02, 6.28, 13.14], [-3.2, 4.32, 15.27], [-3.38, 6.58, 17.1], [-1.59, 8.26, 6.97], [-2.38, 2.07, 8.96], [-3.18, 8.26, 11.09], [-0.42, 2.18, 13.15], [-1.68, 8.47, 15.23], [-1.83, 2.31, 17.32], [-7.96, 8.26, 6.97], [-0.79, 6.2, 8.96], [-1.58, 4.13, 11.09], [-6.82, 10.41, 13.15], [-0.04, 4.32, 15.26], [-0.22, 6.57, 17.05], [-6.37, 4.13, 6.97], [-7.16, 6.2, 8.96], [-7.95, 4.13, 11.09], [-5.19, 6.3, 13.15], [-6.42, 4.33, 15.25], [-6.53, 6.43, 17.32], [-6.19, 5.01, 28.72], [-4.2, 2.95, 28.87], [-4.2, 2.95, 25.92], [-6.19, 5.01, 25.89], [-6.2, 5.02, 22.98], [-4.21, 2.95, 23.01], [-4.18, 2.95, 20.13], [-6.21, 4.99, 20.03], [-6.19, 9.14, 28.72], [-4.2, 7.08, 28.87], [-4.2, 7.07, 25.92], [-6.19, 9.14, 25.89], [-6.19, 9.14, 22.98], [-4.2, 7.08, 23.01], [-4.23, 7.07, 20.12], [-6.19, 9.14, 20.06], [-2.21, 5.01, 28.72], [-0.22, 2.95, 28.87], [-0.22, 2.95, 25.92], [-2.21, 5.01, 25.89], [-2.22, 5.01, 22.99], [-0.22, 2.95, 23.01], [-0.23, 2.97, 20.13], [-2.22, 5.01, 20.07], [-2.21, 9.14, 28.72], [-0.22, 7.08, 28.87], [-0.22, 7.07, 25.92], [-2.21, 9.14, 25.89], [-2.21, 9.15, 22.98], [-0.22, 7.08, 23.02], [-0.23, 7.06, 20.15], [-2.21, 9.12, 20.02]], "relaxed_positions_A": [[-4.77, 8.26, 6.97], [-5.56, 10.32, 8.96], [-6.36, 8.26, 11.09], [-3.81, 2.11, 13.15], [-4.87, 8.43, 15.24], [-5.17, 10.63, 17.19], [-3.18, 4.13, 6.97], [-3.97, 6.2, 8.96], [-4.77, 4.13, 11.09], [-2.18, 6.27, 13.12], [-3.18, 4.27, 15.26], [-3.56, 6.52, 17.1], [-1.59, 8.26, 6.97], [-2.38, 2.07, 8.96], [-3.18, 8.26, 11.09], [-0.58, 2.13, 13.13], [-1.67, 8.47, 15.26], [-1.95, 2.3, 17.41], [-7.96, 8.26, 6.97], [-0.79, 6.2, 8.96], [-1.58, 4.13, 11.09], [-7.0, 10.38, 13.12], [-0.01, 4.28, 15.24], [-0.42, 6.53, 17.07], [-6.37, 4.13, 6.97], [-7.16, 6.2, 8.96], [-7.95, 4.13, 11.09], [-5.34, 6.28, 13.1], [-6.42, 4.31, 15.28], [-6.65, 6.41, 17.4], [-6.21, 5.01, 28.69], [-4.22, 2.94, 28.84], [-4.22, 2.94, 25.88], [-6.21, 5.01, 25.85], [-6.21, 5.02, 22.99], [-4.22, 2.95, 23.01], [-4.2, 2.94, 20.18], [-6.22, 4.98, 20.05], [-6.21, 9.13, 28.69], [-4.22, 7.07, 28.84], [-4.22, 7.07, 25.88], [-6.21, 9.13, 25.85], [-6.2, 9.14, 22.98], [-4.21, 7.07, 23.0], [-4.23, 7.05, 20.18], [-6.2, 9.11, 20.05], [-2.23, 5.01, 28.69], [-0.24, 2.94, 28.84], [-0.24, 2.94, 25.88], [-2.23, 5.01, 25.85], [-2.23, 5.01, 22.98], [-0.23, 2.94, 23.01], [-0.25, 2.96, 20.19], [-2.22, 4.99, 20.07], [-2.23, 9.13, 28.69], [-0.24, 7.07, 28.84], [-0.24, 7.07, 25.88], [-2.23, 9.13, 25.85], [-2.22, 9.14, 22.99], [-0.24, 7.07, 23.01], [-0.23, 7.04, 20.19], [-2.23, 9.1, 20.04]], "largest_force_eV_per_A": 0.053}, "notes_on_the_results": {"warnings": ["HoAs has few states at its Fermi level, which its faces, strain or doping can therefore move, and it's calculated without spin–orbit coupling."]}, "run_times": ["structure search with the learned potential PET-MAD and D3 (62 atoms): 72 s on 16 vCPUs (AMD EPYC).", "r²SCAN+rVV10 relaxation of a slab in our DFT code, 3 runs (30 to 62 atoms): 40 to 94 s each on 16 vCPUs (Intel Xeon).", "r²SCAN+rVV10 single point of a slab in our DFT code (62 atoms): 200 s on 60 vCPUs (AMD EPYC).", "r²SCAN+rVV10 single point of a slab in our DFT code, 2 runs (30 to 32 atoms): 136 to 192 s each on 16 vCPUs (Intel Xeon)."]}